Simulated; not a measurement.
{"fragment": "SiH3SiH2SiH2", "formula": "Si3H7", "covered_by": "Cl*, 10 in the cell, or 8.0 a nm²", "face": "tetragonal WSi₂(112)", "about": "Part of a network of reactions for the thermal atomic layer deposition of WSi2 on itself. The slab was cut from the crystal at rev-vdW-DF2's lattice (a = 3.226, c = 7.858 Å), and is 8.4 Å thick, with its lowest 57% of atoms held and Si outermost. In rev-vdW-DF2 it had the lowest surface energy of 19 endings of 9 low-index faces that aren't polar, each in its smallest cell, at chemical potentials midway between those of the film's equilibria with its two neighbouring solids. In rev-vdW-DF2's tests of this slab with Cl, CO and an adatom, a finer k-mesh than the energies' moved an energy of adsorption by up to 0.005 eV (0.3%), a wider cell (where the site was the same) by 0.04 eV (2.4%), and more held layers by 0.09 eV (5.5%), where the percentages are of those energies' mean size. Its outer atoms shift off their symmetric places, in patterns that lie within 0.02 eV a cell of one another. The film is taken to be this form of the crystal, though it may grow in another, or be amorphous.", "method": "Plane-wave PAW DFT in our DFT code. rev-vdW-DF2 made the structures and vibrations, from starts that learned potentials proposed, and r²SCAN+rVV10, optB88-vdW and RPBE are single points on those structures. optB88-vdW is close kin to rev-vdW-DF2, so their agreement shows little. RPBE has no dispersion, so it binds large fragments too weakly, to the slab and to each other. A star marks what is adsorbed. Energies are electronic, with no zero-point energy unless they say so. PET-MAD ran with D3 dispersion. The slab is W24Si60, with its lowest 48 atoms held, in a cell of 1.24 nm² by 27.5 Å, with a dipole correction. Its k-mesh is 2×2 shifted for structures and 3×3 for energies, which are extrapolated from a Gaussian smearing of 0.2 eV. Each energy had a search for lower electronic states. rev-vdW-DF2's also tested for a magnet, and the other methods have spin only where it found one. In a bond or a structure the slab's atoms are marked (s) and the layer's (l), and z is from the slab's highest atom under the layer alone. Atoms count as bonded within 1.22 times the sum of their covalent radii plus 0.1 Å, and hollows of different stacking aren't told apart. Wavenumbers are with the slab held still, so by the reduced mass the stretch of a bond to one of its atoms is too low, by up to about half where that atom is much the lighter. The layer is held still too, so the stretch of a heavy atom's bond to one of its light atoms can be several times too low. The layer's copies are spectators, and whatever the equation names is added to them. Every structure has that same count, which stay whole on the slab but are arranged anew, and its energy is taken against the layer alone, as its own search arranged it, which needn't be the lowest way. What is added can squeeze the spectators into the rest of a small cell, which can cost more than on a wide face at this coverage. Only a metal atom that is added, bare or in a complex, may bond to spectators, and not if one of its ligands is their like. Any other bond to one counts as another species, and so as another step. Whether such a layer would form, or last at a process's temperature, isn't tested here.", "the_layer_alone_in_rev-vdW-DF2": {"copies_by_their_bonds": {"Cl to 1 Si": 9, "Cl to 1 Si and 1 W": 1}, "it_rebuilds_the_face": "It moves atoms of the slab by up to about 1.8 Å."}, "known_errors": ["Against 9 binding energies of H, O and small molecules on Ru, Rh and Ir, derived from measurements, the mean absolute error was 0.33 eV (29% of the mean size) in rev-vdW-DF2, 0.49 (43%) in r²SCAN+rVV10, 0.33 (29%) in optB88-vdW and 0.29 (25%) in RPBE. In rev-vdW-DF2, all of them were too strong. RPBE's error is mostly that of NH₃ and two alkanes, which it binds too weakly or not at all. In rev-vdW-DF2, 7 differences between them of over 0.2 eV (0.61 on average) were 25% off, and 100% had the right sign. So rev-vdW-DF2 missed our pass mark (0.2 eV and 25%, with differences under 50% off and 85% right in sign). Trends between faces are barely tested. No measured case had a halogen, a precursor or a large ligand, or was on Mo or a compound.", "That check is of clean faces. Among spectators only two values were checked, water's binding among O on Ru and CO's barrier to burning among O on Rh (with 0.44 of a layer, against the measured 0.5), and the mean absolute error was 0.18 eV (20% of the mean size) in rev-vdW-DF2, 0.33 (37%) in r²SCAN+rVV10, 0.18 (21%) in optB88-vdW and 0.27 (30%) in RPBE. These are too few for a pass.", "A lower arrangement may exist. A fragment that is no step's reactant has seldom had such a start.", "Of 161 random states and tops on covered faces, a search twice as long from another seed found one lower by over 0.1 eV for 29 (18%), by 1.12 eV at most, and only a higher one for 25. It found one for 1 of the 2 that had none.", "In 14 random cases with no spin in the narrower cells, VASP's r²SCAN+rVV10 gave the saddles' heights over their two ends within 0.008 eV of this program's on average (1.0% of their mean size), and 0.04 eV at worst."], "search": "The learned potential PET-MAD relaxed 124 starts, and then 160 changes to the lowest. Some were set aside, as it bonded to a spectator (17 starts); a spectator rose out of contact with the slab (8 starts); one of the slab's atoms left its site (4 starts). Another learned potential relaxed the lowest again. DFT relaxed 4 of the proposed structures.", "reaction": "3 SiH4(g) → SiH3SiH2SiH2* + 2.5 H2(g)", "its_energy_eV": {"covered": {"rev-vdW-DF2": 0.15, "r²SCAN+rVV10": 0.37, "optB88-vdW": 0.1, "RPBE": 1.29, "range": "1.19 eV, 249% of their mean size (0.27 eV without RPBE)", "signs": "agree"}, "clean": {"rev-vdW-DF2": -1.07, "r²SCAN+rVV10": -1.11, "optB88-vdW": -1.1, "RPBE": -0.23}}, "rise_from_the_clean_face_eV": {"rev-vdW-DF2": 1.22, "r²SCAN+rVV10": 1.47, "optB88-vdW": 1.19, "RPBE": 1.52, "range": "0.33 eV, 24% of their mean size (0.28 eV without RPBE)", "signs": "agree"}, "in_rev-vdW-DF2": {"bonded": "Si to 1 Si", "bonded_on_the_clean_face": "Si to 1 Si", "bonds_to_the_slab_Å": {"Si1–Si(s)": [2.37]}, "own_bonds_Å": {"Si1–H2": 1.5, "Si1–H3": 1.49, "Si1–Si4": 2.35, "Si4–H5": 1.5, "Si4–H6": 1.5, "Si4–Si7": 2.35, "Si7–H8": 1.49, "Si7–H9": 1.49, "Si7–H10": 1.49}, "bader_charge_e": 0.26, "bader_charges_e": {"Si1": 1.39, "Si4": 1.31, "Si7": 1.99}, "work_function_eV": {"the_layer_alone": 5.72, "with_it": 5.64}, "wavenumbers_cm-1": "36 39 66 82 112 136 146 272 339 368 394 449 487 492 594 632 675 712 847 877 896 919 920 2117 2138 2142 2147 2157 2171 2177", "to_the_nearest_spectators_Å": ["H3–Cl(l) 2.74", "H3–Cl(l) 2.83", "H2–Cl(l) 2.92"], "structure_Å": "Si1 0.00 0.00 1.80; H2 -1.46 -0.27 1.60; H3 0.23 1.47 1.68; Si4 0.78 -0.76 3.89; H5 0.24 0.21 4.90; H6 2.27 -0.64 3.90; Si7 0.08 -2.92 4.49; H8 0.75 -3.97 3.67; H9 0.41 -3.14 5.93; H10 -1.40 -3.02 4.32; Si(s) 1.15 -1.03 0.01; Cl(l) -1.53 3.47 1.06; Cl(l) 2.11 3.39 0.79; Cl(l) -3.63 0.73 -0.06"}, "notes_on_the_results": {"doubts": ["SiH3SiH2SiH2*, with the layer, moves an atom of the slab by about 1.81 Å, so it doesn't simply lie on the face as that was cut."]}, "run_times": ["a search for a fragment's layers with the learned potential PET-MAD (102 atoms): 2,910 s on 16 vCPUs (AMD EPYC).", "anneals by molecular dynamics, and relaxations with a learned potential, and not DFT (94 atoms): 142 s on one shared H100.", "relaxations with a learned potential, and not DFT, 2 runs (94 to 104 atoms): 2 s each on one shared H100.", "rev-vdW-DF2 relaxation of a slab in our DFT code, 9 runs (94 to 104 atoms): 66 to 232 s each on 16 vCPUs (AMD EPYC, Intel Xeon).", "rev-vdW-DF2 single point on a slab in our DFT code, with a search for lower electronic states, 6 runs (94 to 104 atoms): 36 to 583 s each on 16 vCPUs (AMD EPYC, Intel Xeon).", "a search for a fragment's poses with the learned potential PET-MAD (94 atoms): 412 s on 16 vCPUs (AMD EPYC).", "a search for a fragment's poses among spectators with the learned potential PET-MAD (104 atoms): 1,237 s on 16 vCPUs (AMD EPYC).", "r²SCAN+rVV10 single point on a slab in our DFT code, with a search for lower electronic states, 3 runs (94 to 104 atoms): 123 to 294 s each on 16 vCPUs (AMD EPYC, Intel Xeon).", "optB88-vdW single point on a slab in our DFT code, with a search for lower electronic states, 3 runs (94 to 104 atoms): 36 to 95 s each on 16 vCPUs (AMD EPYC, Intel Xeon).", "RPBE single point on a slab in our DFT code, with a search for lower electronic states, 3 runs (94 to 104 atoms): 27 to 40 s each on 16 vCPUs (AMD EPYC).", "rev-vdW-DF2 force constants of an adsorbate by finite differences in our DFT code, 2 runs (104 atoms): 1,145 to 1,172 s each on 16 vCPUs (Intel Xeon)."]}